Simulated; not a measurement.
{"formula": "K2NaIrBr6", "space_group": "R-3", "property": "relaxed structure and formation energy", "method": {"name": "r²SCAN+rVV10", "program": "dft"}, "notes": ["A learned potential took the relaxation's first steps, and DFT finished it. No distortion of lower symmetry was looked for, except any that an order of spins or orbitals brings, so the crystal may be unstable against one.", "The values with spin–orbit coupling rest on a further run, with no atom moved. All the others leave it out.", "The hull is built from a list of measured and predicted phases of these elements, in the same method. Most of those were relaxed by a learned potential and then loosely by DFT, which in a few left the potential's cell as it was.", "In our tests the cohesive energies of 22 transition metals missed by 0.4 eV per atom on average, and a compound carries its elements' errors in proportion.", "The formation energy is relative to bcc K, bcc Na, fcc Ir and solid Br₂.", "Our list of phases has no other structure of this formula, so none was compared.", "In our tests on compounds of Rh, Ir, Pd, Pt or Au with oxygen or a halogen, the gap in r²SCAN+rVV10 was typically 30 to 50% narrower than HSE06's, which may itself be too wide.", "With spin–orbit coupling a gap in r²SCAN+rVV10 is usually too narrow, so it needn't be nearer the real one than the gap without."], "structure": {"cell": {"a": 7.621, "c": 17.231}, "sites": [["K", "6c", 0, 0, 0.2517], ["Na", "3a", 0, 0, 0], ["Ir", "3b", 0, 0, 0.5], ["Br", "18f", 0.0339, 0.4417, 0.249]], "relaxed_in": "r²SCAN+rVV10", "before_relaxation": {"source": "a calculated one from the Alexandria database", "space_group": "R-3", "cell": {"a": 7.782, "c": 17.78}, "sites": [["K", "6c", 0, 0, 0.2565], ["Na", "3a", 0, 0, 0], ["Ir", "3b", 0, 0, 0.5], ["Br", "18f", 0.0384, 0.4428, 0.2475]]}}, "values": {"formation_energy_eV_per_atom": -1.268, "energy_above_hull_meV_per_atom": 38, "cohesive_energy_eV_per_atom": 3.21, "band_gap_eV": 1.85, "gap_is_direct": true, "least_direct_gap_eV": 1.85, "density_g_per_cm3": 4.44, "volume_Å3_per_atom": 28.89, "magnetic_order": "none", "formation_energy_with_spin_orbit_eV_per_atom": -1.267, "band_gap_with_spin_orbit_eV": 1.69, "least_direct_gap_with_spin_orbit_eV": 1.69, "dimensions_of_bonding": 3, "is_polar": false, "nearest_neighbours_Å": {"Ir–Br": 2.5, "Na–Br": 2.88, "K–Br": 3.25}, "neighbours": {"K": "9 Br (3 at 3.25, 3 at 3.52 and 3 at 3.81 Å) [3 more Br at 4.39 Å]", "Na": "6 Br at 2.88 Å [NaBr₆ octahedron, angles 83 to 97°]", "Ir": "6 Br at 2.50 Å [IrBr₆ octahedron]", "Br": "1 Ir at 2.50 Å, 1 Na at 2.88 Å and 3 K (1 at 3.25, 1 at 3.52 and 1 at 3.81 Å)"}, "lowest_mixture_of_other_formulas": [{"formula": "IrBr3", "space_group": "C2/m", "share_of_atoms": 0.4, "formation_energy_eV_per_atom": -0.386, "structure_is_from": "the Materials Project"}, {"formula": "KBr", "space_group": "Fm-3m", "share_of_atoms": 0.4, "formation_energy_eV_per_atom": -1.979, "structure_is_from": "the Materials Project"}, {"formula": "NaBr", "space_group": "Fm-3m", "share_of_atoms": 0.2, "formation_energy_eV_per_atom": -1.8, "structure_is_from": "the Materials Project"}], "energy_above_that_mixture_meV_per_atom": 38}, "notes_on_the_results": {"notes": ["Through its 6 Br, Na shares corners with 6 Ir. Through its 6 Br, Ir shares corners with 6 Na. That count leaves out K.", "No moments survive from a start with parallel spins.", "The band gap is direct, at the zone-boundary point k = (0, 0.5, 1). Here k is in the reciprocal axes of the conventional cell."], "on_the_method": {"known_error": "On compounds with a large volume per atom in our tests, it missed measured formation enthalpies by 0.06 eV per atom and volumes by 1.7% on average. Its competing phases and elements may have used any of our builds. Put on one zero, their energies agreed within 0.13 meV per atom in nine of ten, but about one magnetic run in fifty ended in another state."}}, "run_times": {"relaxation_and_ground_state": ["The learned potential PET-MAD, first guess at the structure, which DFT may not use (10 atoms): 15 s on 4 vCPUs (AMD EPYC).", "r²SCAN+rVV10 single point, 3 runs (10 atoms): from 7 s (3×3×3 k-mesh) to 15 s (5×5×5 k-mesh) on 4 vCPUs (Intel Xeon), summing to 37 s.", "r²SCAN+rVV10 relaxation (10 atoms, 3×3×3 k-mesh, 5 steps): 12 s on 4 vCPUs (Intel Xeon).", "r²SCAN+rVV10 single point with band energies (10 atoms, 50 k-points, bands at 41 k-points): 4 s on 16 vCPUs (Intel Xeon).", "r²SCAN+rVV10 single point with band energies (10 atoms, 50 k-points, bands at 7 k-points): 11 s on 4 vCPUs (Intel Xeon).", "r²SCAN+rVV10+SOC single point with band energies, 2 runs (10 atoms, 3×3×3 k-mesh): 9 s (with a search for the band edges over many further k-points) and 15 s (bands at 10 k-points) on 16 vCPUs.", "Together these used 12 vCPU-minutes."]}}